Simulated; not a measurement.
{"formula": "Zr2O3", "space_group": "Pnma", "property": "spin–orbit splittings at the band edges", "method": {"name": "r²SCAN with spin–orbit coupling", "program": "dft", "known_error": "In our tests on 11 semiconductors with no atom heavier than tellurium, r²SCAN's split-off energies were typically 5% under the measured ones (in Carrier and Wei, arXiv:cond-mat/0403409), while its gaps are usually too narrow, and its spin splittings have had only one test against measurement (Sakano et al., arXiv:1205.3005)."}, "notes": ["The bands, and so the gap, were made self-consistent with spin–orbit coupling, with no atom moved.", "The crystal has an inversion, which with time reversal keeps every level twofold, so no band's spins are split.", "Coordinates of k are in the reciprocal axes of the conventional cell."], "caution": "The crystal's structure or ground state is in some doubt; see the notes after the results.", "values": {"r²SCAN_gap_without_the_coupling_eV": 0.32, "r²SCAN_gap_with_the_coupling_eV": 0.32, "valence_top_at": "near k = (0, 0.31, 0)", "conduction_bottom_at": "near k = (0, 0.22, 0)", "valence_spin_splitting_meV": 0, "valence_spin_splitting_coefficient_α_eV_Å": 0, "conduction_spin_splitting_meV": 0, "conduction_spin_splitting_coefficient_α_eV_Å": 0}, "structure": {"cell": {"a": 8.327, "b": 3.063, "c": 8.753}, "sites": [["Zr", "4c", 0.0284, 0.25, 0.1834], ["Zr", "4c", 0.195, 0.25, 0.521], ["O", "4c", 0.1265, 0.25, 0.9481], ["O", "4c", 0.296, 0.25, 0.192], ["O", "4c", 0.4412, 0.25, 0.8795]], "relaxed_in": "r²SCAN", "starting_structure": "a guess, made by putting other elements into another crystal's structure, and relaxing or resizing it with learned potentials"}, "ground_state": {"method": "r²SCAN", "program": "dft", "energy_above_hull_meV_per_atom": 49, "magnetic_order": "none"}, "notes_on_the_results": {"notes": ["Without the coupling, neither edge is a threefold level that lies clear of the other bands, so no split-off energy is given.", "The remaining notes are on the crystal's structure and ground state.", "In r²SCAN, a gap as narrow as this crystal's is often half the real one, or less."]}, "run_times": {"this_property": ["r²SCAN+SOC single point with band energies (20 atoms, 84 k-points, with a search for the band edges over many further k-points): 21 s on 16 vCPUs (AMD EPYC)."]}}